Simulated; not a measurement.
{"formula": "K7SrBi2B15O30", "space_group": "R32", "property": "band gap under pressure", "method": {"name": "r²SCAN, from cells of slightly less and more volume with the shape and atoms relaxed, at 0 K", "program": "dft", "known_error": "In our tests of r²SCAN on nine mostly stiff crystals without moments, the gap's dE/d ln V was on average 1.0 eV from the measured one and its dE/dP 7 meV per GPa, though a soft crystal's error per GPa can be many times that."}, "notes": ["The slopes leave out spin–orbit coupling, which can change them.", "The remaining notes are on the crystal's structure and ground state.", "With spin–orbit coupling a gap in r²SCAN is usually too narrow, so it needn't be nearer the real one than the gap without."], "caution": "Some of these results are doubtful; see the notes after them.", "values": {"gap_slope_with_pressure_meV_per_GPa": null, "gap_slope_with_log_volume_eV": null, "least_direct_gap_slope_with_log_volume_eV": null, "hydrostatic_bulk_modulus_GPa": 43.2}, "structure": {"cell": {"a": 13.381, "c": 15.277}, "sites": [["K", "3a", 0, 0, 0], ["K", "9d", 0.5103, 0, 0], ["K", "9e", 0.5272, 0, 0.5], ["Sr", "3b", 0, 0, 0.5], ["Bi", "6c", 0, 0, 0.2659], ["B", "9d", 0.2496, 0, 0], ["B", "18f", 0.0831, 0.5229, 0.2828], ["B", "18f", 0.0966, 0.5332, 0.8008], ["O", "18f", 0.0104, 0.1897, 0.0776], ["O", "18f", 0.0199, 0.5202, 0.2092], ["O", "18f", 0.0316, 0.4359, 0.344], ["O", "18f", 0.0553, 0.9129, 0.6243], ["O", "18f", 0.0575, 0.8797, 0.1973]], "relaxed_in": "r²SCAN", "starting_structure": "a measured one from the Crystallography Open Database"}, "ground_state": {"method": "r²SCAN", "program": "dft", "energy_above_hull_meV_per_atom": 11, "band_gap_eV": 3.9, "band_gap_with_spin_orbit_eV": 3.66, "magnetic_order": "none"}, "notes_on_the_results": {"notes": ["With 2% less and more volume (steps of 0.02 in ln V), and the shape and atoms relaxed, the pressure changes by +0.88 and −0.85 GPa, which is a bulk modulus of 43.2 GPa. Each 1% of volume changes a by 0.39% and c by 0.21%.", "The r²SCAN gap changes by −41 meV when squeezed and by +73 meV when stretched. Those make no single slope. The squeezed side alone gives a dE/d ln V of 2.05 eV and the stretched side 3.63, and neither counts as a result.", "The least direct gap changes by −70 meV when squeezed and by +87 meV when stretched. Those make no single slope. The squeezed side alone gives a dE/d ln V of 3.52 eV and the stretched side 4.33, and neither counts as a result.", "Its elastic constants didn't settle whether the structure is mechanically stable, and these results are for it with its symmetry kept.", "The remaining notes are on the crystal's structure and ground state.", "The ground state's band edges weren't searched for again with spin–orbit coupling, so its gap with that may be too wide.", "Without spin–orbit coupling, a wide gap in r²SCAN of an oxide of Bi is typically within about 10% of the measured edge of absorption."]}, "run_times": {"this_property": ["r²SCAN relaxation in a fixed cell, 5 runs (55 atoms, 54 k-points): from 56 s (5 steps) to 1.9 min (8 steps) on 16 vCPUs (Intel Xeon), summing to 6.2 min.", "r²SCAN single point with band energies, 3 runs (55 atoms, 3×3×3 k-mesh, bands at 8 k-points): 13 to 15 s each on 16 vCPUs, summing to 41 s.", "Together these used 1.8 vCPU-hours."]}}